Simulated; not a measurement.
{"formula": "Ba2CdBiSb", "space_group": "Cmc2_1", "property": "Bader charges", "method": {"name": "r²SCAN+rVV10, with Bader's analysis of the density", "program": "our DFT code", "known_error": "In our tests on over 100 crystals, our DFT code's and VASP's mean charges of an element differed by 0.01 e in the median, and by about 0.3 e at most, in perchlorates, where our DFT code's match a calculation with all the electrons."}, "notes": ["Sites are numbered by element in the order of the structure's list, and are given only where an element's atoms differ by 0.05 e or more.", "A Bader charge is not an oxidation state: in a salt it's usually smaller, and in an alloy it also counts how the atoms share the space.", "Our own script averages the atoms' charges, and gives any maximum of the density on a bond between two like atoms of a non-metal or metalloid to those atoms.", "The values leave out spin–orbit coupling.", "The remaining notes are on the crystal's structure and ground state.", "The ground state's two gaps alone don't show whether spin–orbit coupling has inverted the bands.", "Without spin–orbit coupling, the gap in r²SCAN+rVV10 of a compound of Pb, Bi or Po can be far wider than the real one, as it is in PbTe and Bi₂Te₃.", "With spin–orbit coupling a gap in r²SCAN+rVV10 is usually too narrow, unless the bands are inverted, so it needn't be nearer the real one than the gap without."], "values": {"mean_charges_e": {"Ba": 1.28, "Cd": 0.1, "Bi": -1.33, "Sb": -1.34}, "charges_of_unlike_sites_e": {"Ba1": 1.25, "Ba2": 1.31}, "mean_basin_volumes_Å3": {"Ba": 31.3, "Cd": 27.1, "Bi": 50.4, "Sb": 52.9}}, "structure": {"cell": {"a": 4.944, "b": 18.374, "c": 8.495}, "sites": [["Ba", "4a", 0, 0.0305, 0], ["Ba", "4a", 0, 0.2097, 0.3379], ["Cd", "4a", 0, 0.4086, 0.154], ["Bi", "4a", 0, 0.4325, 0.7905], ["Sb", "4a", 0, 0.1676, 0.7332]], "relaxed_in": "r²SCAN+rVV10", "starting_structure": "a calculated one from the Open Quantum Materials Database"}, "ground_state": {"method": "r²SCAN+rVV10", "program": "our DFT code", "energy_above_hull_meV_per_atom": 0, "magnetic_order": "none"}, "run_times": {"this_property": ["Our DFT code, r²SCAN+rVV10 single point with Bader charges (10 atoms, 144 k-points): 53 s on 4 vCPUs (Intel Xeon)."]}}